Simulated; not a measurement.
{"formula": "C16H15BrN2OS2", "space_group": "P-1", "property": "orbital make-up of the electronic states", "method": {"name": "r²SCAN+rVV10, with Löwdin's projections of the states", "program": "our DFT code", "known_error": "In our tests on 61 crystals, our DFT code and VASP agreed within 0.05 eV on a centre and 1 point on a share nine times in ten, but another choice of orbitals often changes a share by 10 to 60% of itself, and typically moves a centre by 0.1 eV, or by 0.3 for an early metal's d and 0.7 for a metal's p."}, "notes": ["Our DFT code projects the states on free atoms' orbitals, made orthogonal by Löwdin's method, and our own script averages over energy, so counts and shares are approximate.", "A shell's centre is the mean energy of the middle 80% of its filled states, over all its element's atoms, and its marks are the means around their 10% and 90% points. Its count includes its share of the bonds, so a formally empty shell has one too.", "Energies are from the valence-band top, and states are counted down to −12 eV. A shell may have gaps between its marks, so its centre is a mean and needn't be a level. Weight in a distant band can pull a mark far out, and the centre too.", "The shares of the highest filled and the lowest empty state are means over any states that are degenerate with them. Those within 0.3 eV can differ, since a flatter band nearby can outweigh that state.", "The rest of the states lies in shells that aren't named, such as most elements' outer s, or in no orbital, as between the atoms.", "These states are calculated without spin–orbit coupling, which would split Br 4p.", "The remaining notes are on the crystal's structure and ground state.", "In a crystal of molecules, the gap in r²SCAN+rVV10 was typically 35 to 45% narrower than by G₀W₀ in our tests."], "caution": "Some of these results are doubtful; see the notes after them.", "values": {"filled_shells": {"C 2p": {"electrons_per_atom": 2.8, "centre_eV": -5.1, "lower_mark_eV": -9.4, "upper_mark_eV": -1.3}, "H 1s": {"electrons_per_atom": 0.7, "centre_eV": -5.93, "lower_mark_eV": -9.8, "upper_mark_eV": -2.9}, "O 2p": {"electrons_per_atom": 4.2, "centre_eV": -4.75, "lower_mark_eV": -8.3, "upper_mark_eV": -1.2}, "N 2p": {"electrons_per_atom": 3.2, "centre_eV": -5.57, "lower_mark_eV": -10.4, "upper_mark_eV": -1.0}, "S 3p": {"electrons_per_atom": 4.0, "centre_eV": -2.16, "lower_mark_eV": -6.0, "upper_mark_eV": -0.3}, "Br 4p": {"electrons_per_atom": 5.0, "centre_eV": -2.82, "lower_mark_eV": -5.9, "upper_mark_eV": -1.4}}, "shares_within_0.3_eV_of_the_valence_band_top_percent": {"S 3p": 48, "C 2p": 28, "N 2p": 14, "Br 4p": 4, "O 2p": 3, "H 1s": 1, "the rest": 2}, "shares_within_0.3_eV_of_the_conduction_band_bottom_percent": {"C 2p": 64, "N 2p": 16, "S 3p": 15, "the rest": 5}, "shares_of_the_highest_filled_state_percent": {"C 2p": 35, "N 2p": 29, "S 3p": 27, "Br 4p": 4, "O 2p": 2, "H 1s": 1, "the rest": 1}, "shares_of_the_lowest_empty_state_percent": {"C 2p": 63, "S 3p": 16, "N 2p": 15, "the rest": 5}}, "structure": {"cell": {"a": 6.129, "b": 11.605, "c": 11.835, "alpha": 109.92, "beta": 93.42, "gamma": 98.73}, "sites": [["C", "2i", 0.0123, 0.0733, 0.2116], ["C", "2i", -0.0064, 0.7095, 0.6858], ["C", "2i", 0.1081, 0.1985, 0.2397], ["C", "2i", 0.098, 0.581, 0.229], ["C", "2i", 0.1178, 0.3952, 0.045], ["C", "2i", 0.1263, 0.8335, 0.3519], ["C", "2i", 0.1789, 0.9578, 0.7397], ["C", "2i", 0.1874, 0.7411, 0.6404], ["C", "2i", 0.2185, 0.4818, 0.1567], ["C", "2i", 0.2294, 0.3054, 0.9754], ["C", "2i", 0.2693, 0.0034, 0.072], ["C", "2i", 0.2837, 0.8661, 0.6653], ["C", "2i", 0.4316, 0.4746, 0.1995], ["C", "2i", 0.4424, 0.2998, 0.0179], ["C", "2i", 0.4583, 0.6167, 0.8691], ["C", "2i", 0.4873, 0.902, 0.6191], ["H", "2i", 0.0491, 0.6013, 0.9881], ["H", "2i", 0.0623, 0.4238, 0.8191], ["H", "2i", 0.0801, 0.3875, 0.3367], ["H", "2i", 0.0707, 0.5759, 0.3177], ["H", "2i", 0.1489, 0.2402, 0.8883], ["H", "2i", 0.1652, 0.0222, 0.4508], ["H", "2i", 0.2581, 0.226, 0.2042], ["H", "2i", 0.2277, 0.0642, 0.0241], ["H", "2i", 0.2503, 0.055, 0.7598], ["H", "2i", 0.2868, 0.9139, 0.0067], ["H", "2i", 0.2941, 0.6225, 0.8342], ["H", "2i", 0.4244, 0.0465, 0.1323], ["H", "2i", 0.4391, 0.1709, 0.4429], ["H", "2i", 0.4691, 0.769, 0.0373], ["H", "2i", 0.5128, 0.5414, 0.286], ["O", "2i", 0.0928, 0.9761, 0.1373], ["N", "2i", 0.2313, 0.9534, 0.3893], ["N", "2i", 0.4225, 0.982, 0.3463], ["S", "2i", 0.1175, 0.2065, 0.6041], ["S", "2i", 0.2728, 0.7311, 0.2547], ["Br", "2i", 0.3206, 0.6086, 0.5435]], "relaxed_in": "r²SCAN+rVV10", "starting_structure": "a measured one from the Crystallography Open Database"}, "ground_state": {"method": "r²SCAN+rVV10", "program": "our DFT code", "energy_above_hull_meV_per_atom": 266, "magnetic_order": "none"}, "notes_on_the_results": {"notes": ["What a shell has below the lowest energy that is counted, as in the 2s bands of N, O and F, is left out, so its count can be short. That limit may run through a band here, so the marks and centres of N 2p may depend on it.", "The remaining notes are on the crystal's structure and ground state.", "Its volume ends 6% smaller than in the measured structure from which it began. The calculation leaves out thermal and zero-point expansion."]}, "run_times": {"this_property": ["Our DFT code, r²SCAN+rVV10 single point with density of states (74 atoms, 36 k-points, 270-point k-mesh for the density of states): 7.0 min on 16 vCPUs (Intel Xeon)."]}}